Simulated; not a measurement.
{"formula": "LaSiBO5", "space_group": "P3_1", "property": "lattice thermal conductivity", "of": {"temperature_K": 300}, "method": {"name": "the phonons' Boltzmann equation with three-phonon, four-phonon and isotope scattering, and wave-like tunnelling between branches, on forces from r²SCAN", "program": "The DFT code, phono3py 4.13 and FourPhonon 1.3, with our own scripts for the force constants", "known_error": "In our test of r²SCAN near 300 K on 44 crystals that are bonded in three dimensions, it lay typically 13% above single crystals' measured values and 50% above polycrystals', and one in ten was off by a factor of 2."}, "notes": ["The conductivity is a mean over directions, for the perfect lattice as it is at 0 K, whether or not that survives to this temperature.", "The force constants were fitted to the forces in 92 randomly displaced supercells, with Born charges found by perturbation theory with r²SCAN.", "The strongest bonds set the cubic forces' share, which says little of a loosely held atom.", "The carriers' medians are weighted by the heat that each mode carries, and that of the free path needn't be the product of the other two. These medians follow whichever modes still carry the heat, so more scattering can raise them.", "Branches are counted from the lowest at each wavevector.", "The phonons' mesh has 343 wavevectors, and a listed mode's share of the heat is that of all its equivalent wavevectors together. The modes nearest Γ also stand for the longer waves that the mesh misses, so their shares, and those of the lowest frequencies, depend on the mesh.", "Tunnelling between branches is in the conductivity, and is left out of the shares of the heat and of the medians.", "The grains' walls are taken to scatter every phonon. The values by axis within one grain have the bulk crystal's tunnelling.", "An element's sites are numbered in the order in which the structure lists them.", "Wavevectors q are in the reciprocal axes of the conventional cell.", "The remaining notes are on the crystal's structure and ground state.", "The gap in r²SCAN is typically 20 to 30% too narrow, by our tests."], "caution": "The crystal's structure or ground state is in some doubt; see the notes after the results.", "values": {"conductivity_W_per_m_K": 3.9, "conductivity_by_axis_W_per_m_K": {"a": 3.1, "b": 3.1, "c": 5.5}, "isotopically_pure_conductivity_W_per_m_K": 3.9, "conductivity_in_100_nm_grains_W_per_m_K": 2.8, "conductivity_by_axis_within_one_100_nm_grain_W_per_m_K": {"a": 2.0, "b": 2.0, "c": 4.2}, "frequency_below_which_heat_is_carried_in_100_nm_grains_cm-1": {"50%": 74, "90%": 478}, "percent_of_heat_by_the_lowest_three_branches_in_100_nm_grains": 58, "lattice_thermal_diffusivity_mm2_per_s": 1.7, "isochoric_heat_capacity_MJ_per_m3_K": 2.23, "heat_carriers": {"median_free_path_nm": 34, "median_speed_km_per_s": 3.3, "median_lifetime_ps": 8.8, "percent_of_heat_capacity_that_carries_half_the_heat": 0.57}, "frequency_below_which_heat_is_carried_cm-1": {"50%": 59, "90%": 416}, "percent_of_heat_by_frequency_cm-1": {"0 to 100": 72, "100 to 200": 11, "200 to 300": 4, "300 to 400": 1, "400 to 500": 4, "500 to 600": 2, "over 600": 5}, "percent_of_heat_by_branch": {"1": 26, "2": 31, "3": 13, "4": 2, "5": 2, "6": 1, "7 to 72": 24}, "modes_that_carry_the_most_heat": [{"branch": 1, "at": "q = (1/7, 0, 0)", "equivalent_wavevectors": 6, "frequency_cm-1": 30, "speed_km_per_s": 3.6, "lifetime_ps": 48, "percent_of_heat": 8.8}, {"branch": 2, "at": "q = (1/7, 0, 0)", "equivalent_wavevectors": 6, "frequency_cm-1": 31, "speed_km_per_s": 3.8, "lifetime_ps": 40, "percent_of_heat": 7.7}, {"branch": 3, "at": "q = (1/7, 0, 0)", "equivalent_wavevectors": 6, "frequency_cm-1": 51, "speed_km_per_s": 5.3, "lifetime_ps": 9.1, "percent_of_heat": 3.6}, {"branch": 2, "at": "q = (0, 0, 1/7)", "equivalent_wavevectors": 2, "frequency_cm-1": 27, "speed_km_per_s": 3.7, "lifetime_ps": 57, "percent_of_heat": 3.5}, {"branch": 2, "at": "q = (1/7, 0, 1/7)", "equivalent_wavevectors": 6, "frequency_cm-1": 41, "speed_km_per_s": 3.7, "lifetime_ps": 22, "percent_of_heat": 3.4}, {"branch": 1, "at": "q = (0, 0, 1/7)", "equivalent_wavevectors": 2, "frequency_cm-1": 26, "speed_km_per_s": 3.4, "lifetime_ps": 65, "percent_of_heat": 3.4}, {"branch": 3, "at": "q = (0, 1/7, 1/7)", "equivalent_wavevectors": 6, "frequency_cm-1": 74, "speed_km_per_s": 5.7, "lifetime_ps": 8.8, "percent_of_heat": 3.2}, {"branch": 2, "at": "q = (0, 1/7, 1/7)", "equivalent_wavevectors": 6, "frequency_cm-1": 39, "speed_km_per_s": 3.5, "lifetime_ps": 22, "percent_of_heat": 3.1}], "heat_capacity_weighted_anharmonic_linewidth_percent_of_frequency": 1.6, "cubic_forces_at_classical_thermal_displacements_percent_of_harmonic": 13, "four_phonon_percent_of_heat_carrying_phonons_scattering": 6, "tunnelling_percent_of_conductivity": 10}, "structure": {"cell": {"a": 6.89, "c": 6.738}, "sites": [["La", "3a", -0.0008, 0.4093, 0], ["Si", "3a", -0.002, 0.4135, 0.5016], ["B", "3a", 0.1011, 0.1133, 0.3123], ["O", "3a", -0.0513, 0.9476, 0.4518], ["O", "3a", 0.1348, 0.6068, 0.6611], ["O", "3a", 0.1532, 0.3465, 0.361], ["O", "3a", 0.3324, 0.1414, 0.3137], ["O", "3a", 0.5458, 0.3987, 0.6716]], "relaxed_in": "r²SCAN", "starting_structure": "a measured one from the Crystallography Open Database"}, "ground_state": {"method": "r²SCAN", "program": "dft", "energy_above_hull_meV_per_atom": 0, "magnetic_order": "none"}, "notes_on_the_results": {"notes": ["The conductivity would be 6% higher without four-phonon scattering, and 1% lower in the relaxation-time approximation.", "Our own correction for the longest sound waves, which phono3py's mesh samples poorly, gives 16% of the conductivity.", "Tunnelling isn't calculated again for the mean values without four-phonon scattering, with one isotope of each element and in grains, but is held at 0.38 W/(m K).", "By the fitted force constants, the lowest optical mode at Γ is 78 cm⁻¹, with 60% of its kinetic energy on La and 36% on O (30% on O1); and the lowest mode of the waves that double the cell, at A, is 64 cm⁻¹, moving the atoms mostly perpendicular to c, with 63% of its kinetic energy on La and 27% on O.", "A separate calculation of its harmonic spectrum, by frozen waves, found no imaginary mode at its own wavevectors.", "The remaining notes are on the crystal's structure and ground state.", "The crystal's relaxation moved far from the starting structure."]}, "run_times": {"this_property": ["Drawing of randomly displaced supercells: 3 s on 4 vCPUs (AMD EPYC).", "r²SCAN single point, 78 runs: from 10 s (96 atoms, 4 k-points) to 28 s (120 atoms, 4 k-points) on 16 vCPUs (AMD EPYC), summing to 19 min.", "r²SCAN single point, 18 runs: from 14 s (72 atoms, 2 k-points) to 24 s (96 atoms, 2 k-points) on 4 vCPUs (AMD EPYC), summing to 6.2 min.", "r²SCAN DFPT permittivity and Born charges with their ground state (24 atoms, 4×4×4 k-mesh, further k-points of its own for the field's response): 15 s on 16 vCPUs (AMD EPYC).", "phono3py and FourPhonon, phonon Boltzmann transport with three-phonon scattering and randomly sampled four-phonon processes, after a fit of force constants to given forces (24 atoms, 343 three-phonon q-points): 8.4 min on 16 vCPUs (Intel Xeon).", "Together these used 7.8 vCPU-hours."]}}